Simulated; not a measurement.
{"material": "amorphous Si₈₆Ge₁₄ oxide", "family": "silicate glasses and oxynitrides", "design": {"base": "Si", "second": "Ge", "second_percent": 14, "third": null, "third_percent": 0, "fourth": null, "fourth_percent": 0, "nitrogen": 0}, "nominal_atomic_percent": {"Ge": 4.67, "O": 66.67, "Si": 28.67}, "method": "One cell of this glass, which learned potentials quenched from the melt and DFT then relaxed. One cell's values scatter about the glass's. Springs kept the hot anions from pairing. So fast a quench leaves more disorder than a real glass has, and the composition may really crystallise or unmix. VASP then calculated the cells in r²SCAN+rVV10 at one k-point, without spin. A cell counts as relaxed if no force is over 0.15 eV/Å. A learned potential proposes how the ions follow a strain or a field, and directions in which it slides are pinned. That can leave one cell's modulus a fifth too high. The moduli are Voigt's averages, an upper bound. Neighbours are counted within 1.32 times the cation's usual distance to its three nearest anions, and their means are over the cations. The mean bond length averages each kind of bond's median. The formation energy is from the elements' crystals and molecules, whose runs had their own cutoff and k-meshes, with no correction. The electrons' responses are plain r²SCAN's. The spectrum is of independent electrons on a finer mesh, with the empty bands raised by HSE06's shift. Tauc's line is fitted where α is 30,000 to 100,000 per cm, and no gap is given where it ends well below the cells' lowest transitions. The index is at 633 nm, from ε∞ in a finite field, with that spectrum's dispersion.", "check_against_measurements": {"summary": "Against measurements on dense films and bulk glasses of oxides and oxynitrides, this method's mean error, and its root-mean-square error in a change, were: density 1% low and 5% (45 cases); Young's modulus 18% low and 21% (29 cases); index 1% high and 3% (34 cases); dielectric constant κ 3% low and 37% (76 cases); Tauc gap 13% low and 23% (31 cases, and 1 with no value). Over amorphous materials of all sorts, they were 1% high and 2% for 50 bond lengths, and 1% high and 13% for 53 coordination numbers. No formation energy or thermal conductivity was compared.", "properties": {"density": {"bar": "met", "least_change_taken_as_resolved": "12%"}, "Young's modulus": {"bar": "missed, with an error in a change of 21% (23% among films), against a bar of 11% and 64% for predicting no change", "least_change_taken_as_resolved": "26%"}, "refractive index": {"bar": "missed, with an error in a change of 4.1% among films, against a bar of 3.5% and 19% for predicting no change", "least_change_taken_as_resolved": "7%"}, "dielectric constant κ": {"bar": "missed, with an error in a change of 37% (45% among films), against a bar of 15% and 90% for predicting no change", "least_change_taken_as_resolved": "57%"}, "Tauc gap": {"bar": "missed, with an error in a change of 23%, against a bar of 9% and 39% for predicting no change", "least_change_taken_as_resolved": "26%"}, "mean bond length": {"bar": "missed, with an error in a change of 2.7% among films, against a bar of 2% and 22% for predicting no change", "least_change_taken_as_resolved": "4%"}, "mean coordination number": {"bar": "missed, with an error in a change of 13% (15% among films), against a bar of 10% and 69% for predicting no change", "least_change_taken_as_resolved": "17%"}}}, "atoms_in_the_cell": {"Ge": 5, "O": 68, "Si": 29}, "density_g_per_cm3": 2.562, "youngs_modulus_gpa": 69.99, "mean_coordination": 4.0, "mean_bond_length_angstrom": 1.641, "formation_energy_ev_per_atom": -2.781, "static_dielectric_constant": 4.182, "refractive_index": 1.508, "tauc_gap_ev": 6.628, "bulk_modulus_gpa": 50.438, "shear_modulus_gpa": 27.583, "electronic_dielectric_constant": 2.247, "hse06_gap_between_levels_at_gamma_ev": 6.407, "failures": [], "structure_from_the_learned_potential": {"cubic_cell_side_angstrom": 11.392, "positions_angstrom": {"Ge": [[9.953, 7.323, 4.252], [11.172, 11.118, 0.887], [3.535, 5.056, 9.299], [2.25, 1.105, 11.12], [5.493, 0.634, 5.927]], "O": [[10.803, 3.337, 0.533], [9.33, 6.084, 5.365], [10.662, 9.692, 0.025], [3.025, 0.129, 1.002], [0.258, 6.967, 4.166], [1.494, 10.326, 7.175], [10.674, 2.299, 2.938], [2.171, 1.031, 5.829], [7.189, 1.628, 10.469], [0.847, 10.965, 2.278], [2.335, 2.692, 0.437], [4.848, 6.268, 2.05], [9.658, 7.357, 2.521], [7.46, 3.698, 0.655], [7.403, 9.677, 10.675], [0.581, 0.647, 11.017], [6.304, 5.683, 7.612], [3.384, 6.043, 6.29], [9.315, 0.154, 4.015], [2.936, 1.107, 9.509], [4.89, 2.178, 0.135], [1.92, 5.188, 8.652], [5.038, 7.939, 7.225], [9.451, 8.482, 9.445], [3.303, 9.994, 8.957], [5.026, 8.446, 3.551], [9.682, 0.444, 1.406], [9.075, 3.36, 9.982], [2.752, 3.496, 5.302], [4.447, 6.553, 9.305], [5.306, 10.471, 5.153], [2.372, 7.914, 7.714], [6.648, 4.344, 2.961], [8.065, 2.082, 2.698], [8.03, 9.443, 1.787], [9.585, 8.939, 4.738], [10.918, 5.314, 9.974], [3.758, 4.614, 10.963], [7.162, 1.197, 5.788], [4.413, 3.933, 8.266], [8.304, 7.375, 0.163], [9.388, 10.712, 6.557], [10.888, 4.947, 7.325], [11.316, 4.44, 4.87], [6.933, 7.628, 9.189], [0.159, 10.795, 5.046], [6.73, 3.137, 7.266], [9.243, 4.403, 2.418], [2.492, 1.501, 3.309], [8.814, 1.559, 7.785], [9.014, 3.455, 5.962], [0.221, 3.168, 9.262], [4.194, 3.791, 2.045], [7.124, 7.173, 2.571], [3.222, 10.386, 3.418], [6.291, 11.382, 0.975], [10.139, 10.975, 9.084], [0.695, 9.121, 9.321], [4.765, 4.965, 4.386], [4.725, 0.488, 7.514], [5.629, 8.742, 1.043], [3.316, 8.672, 5.419], [4.578, 1.733, 4.942], [11.285, 1.006, 7.133], [2.31, 5.591, 3.954], [0.433, 4.784, 2.411], [5.211, 11.374, 10.033], [6.6, 4.121, 9.691]], "Si": [[10.568, 3.752, 10.402], [7.978, 2.352, 6.644], [8.028, 8.253, 10.193], [5.13, 4.859, 2.82], [0.377, 4.722, 8.675], [9.897, 0.368, 7.697], [0.726, 5.447, 3.858], [3.542, 7.632, 6.632], [2.401, 0.058, 2.518], [1.954, 9.338, 8.334], [9.439, 1.215, 2.812], [7.84, 3.618, 2.207], [6.019, 4.208, 8.19], [10.093, 4.712, 5.912], [5.71, 6.993, 8.364], [4.214, 9.543, 4.388], [3.315, 5.0, 5.055], [4.051, 0.047, 8.923], [6.809, 9.864, 0.782], [10.601, 9.578, 9.788], [2.985, 1.966, 4.804], [3.817, 3.336, 0.547], [8.346, 7.827, 1.736], [9.951, 10.474, 5.053], [7.591, 3.187, 10.54], [5.608, 7.675, 2.281], [0.943, 0.121, 6.273], [5.874, 0.957, 11.123], [10.68, 3.703, 2.099]]}}, "structure_relaxed_by_dft": {"cubic_cell_side_angstrom": 11.367, "positions_angstrom": {"Ge": [[9.931, 7.297, 4.237], [11.121, 11.103, 0.883], [3.527, 5.04, 9.277], [2.226, 1.108, 11.086], [5.481, 0.626, 5.904]], "O": [[10.773, 3.315, 0.536], [9.307, 6.052, 5.347], [10.61, 9.663, 0.043], [3.005, 0.124, 0.988], [0.265, 6.956, 4.166], [1.494, 10.311, 7.18], [10.664, 2.288, 2.943], [2.184, 1.015, 5.814], [7.172, 1.631, 10.441], [0.823, 10.945, 2.271], [2.308, 2.691, 0.445], [4.837, 6.257, 2.039], [9.658, 7.323, 2.5], [7.477, 3.702, 0.647], [7.404, 9.668, 10.643], [0.554, 0.649, 10.979], [6.278, 5.674, 7.57], [3.378, 6.028, 6.299], [9.291, 0.152, 4.009], [2.922, 1.115, 9.475], [4.87, 2.178, 0.147], [1.917, 5.185, 8.626], [5.017, 7.944, 7.207], [9.439, 8.447, 9.411], [3.302, 9.967, 8.96], [5.003, 8.425, 3.541], [9.633, 0.469, 1.392], [9.068, 3.346, 9.935], [2.752, 3.488, 5.3], [4.44, 6.536, 9.275], [5.281, 10.434, 5.147], [2.353, 7.894, 7.712], [6.637, 4.359, 2.943], [8.043, 2.099, 2.718], [8.036, 9.426, 1.779], [9.559, 8.914, 4.719], [10.899, 5.296, 9.954], [3.752, 4.606, 10.943], [7.155, 1.172, 5.765], [4.398, 3.909, 8.242], [8.279, 7.354, 0.156], [9.373, 10.683, 6.552], [10.862, 4.922, 7.307], [11.306, 4.424, 4.849], [6.921, 7.607, 9.162], [0.161, 10.77, 5.042], [6.708, 3.126, 7.225], [9.243, 4.407, 2.433], [2.474, 1.508, 3.292], [8.783, 1.555, 7.78], [9.008, 3.422, 5.931], [0.245, 3.147, 9.247], [4.17, 3.781, 2.064], [7.117, 7.172, 2.577], [3.198, 10.368, 3.414], [6.288, 0.002, 0.985], [10.11, 10.949, 9.079], [0.698, 9.108, 9.332], [4.769, 4.961, 4.394], [4.713, 0.485, 7.494], [5.632, 8.73, 1.035], [3.28, 8.645, 5.401], [4.578, 1.73, 4.912], [11.26, 1.011, 7.125], [2.325, 5.591, 3.953], [0.462, 4.771, 2.397], [5.197, 11.355, 10.02], [6.592, 4.122, 9.654]], "Si": [[10.556, 3.729, 10.38], [7.962, 2.336, 6.619], [8.015, 8.234, 10.16], [5.114, 4.854, 2.822], [0.38, 4.702, 8.653], [9.873, 0.37, 7.693], [0.742, 5.441, 3.843], [3.519, 7.62, 6.624], [2.38, 0.061, 2.508], [1.949, 9.32, 8.338], [9.411, 1.222, 2.815], [7.835, 3.631, 2.206], [6.002, 4.197, 8.154], [10.077, 4.684, 5.889], [5.698, 6.987, 8.331], [4.184, 9.517, 4.376], [3.318, 4.99, 5.061], [4.042, 0.05, 8.905], [6.812, 9.856, 0.78], [10.573, 9.553, 9.781], [2.98, 1.963, 4.786], [3.794, 3.332, 0.561], [8.343, 7.808, 1.729], [9.929, 10.447, 5.044], [7.586, 3.188, 10.505], [5.598, 7.663, 2.275], [0.946, 0.123, 6.268], [5.861, 0.964, 11.109], [10.675, 3.694, 2.101]]}}, "run_times": ["melt and quench on the learned potential PET-MAD-S 1.6 (with VASP's single points, to correct its pressure), 6 runs (99 to 102 atoms): 6,043 to 8,438 s each on 4 vCPUs (AMD EPYC).", "r²SCAN+rVV10 relaxation in VASP, 6 runs (99 to 102 atoms): 420 to 2,054 s each on 16 vCPUs (AMD EPYC, Intel Xeon).", "r²SCAN response to a field in VASP, 4 runs (99 to 102 atoms): 1,317 to 1,893 s each on 16 vCPUs (AMD EPYC).", "r²SCAN+rVV10 force constants in VASP, 4 runs (99 to 102 atoms): 794 to 1,789 s each on 16 vCPUs (AMD EPYC, Intel Xeon).", "r²SCAN+rVV10 elastic constants in VASP, 6 runs (99 to 102 atoms): 1,362 to 2,485 s each on 16 vCPUs (AMD EPYC).", "HSE06 levels in VASP, 4 runs (99 to 102 atoms): 157 to 307 s each on 16 vCPUs (AMD EPYC).", "r²SCAN optical spectrum in VASP, 4 runs (99 to 102 atoms): 490 to 1,256 s each on 16 vCPUs (AMD EPYC).", "r²SCAN response to a field in VASP (again, by damped steps, as the Born charges had missed their sum rule) (99 atoms): 1,747 s on 16 vCPUs (AMD EPYC)."]}